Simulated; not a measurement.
{"formula": "Na2HgCdBr6", "space_group": "R3", "property": "effective masses", "method": {"name": "r²SCAN+rVV10 without spin–orbit coupling or phonons, as the bare bands' conductivity masses, averaged over each edge's carriers at 300 K", "program": "The DFT code and BoltzTraP2 26.3.1", "known_error": "In our tests against HSE06 with spin–orbit coupling, r²SCAN's mean masses were 8% off for the electrons of 12 semiconductors and 13% off for the holes of nine, which were mostly too light."}, "notes": ["A carrier's mass is the harmonic mean over directions.", "The distance to the next band is the least at one k-point, among the states within 0.1 eV of the edge.", "Spin–orbit coupling on its heavy atoms can change the masses markedly.", "Coordinates of k are in the reciprocal axes of the conventional cell.", "The remaining notes are on the crystal's structure and ground state.", "The gap of a halide in r²SCAN+rVV10 is typically 25 to 35% too narrow, by our tests."], "values": {"electron_mass_mₑ": 0.39, "electron_masses_by_direction_mₑ": {"in the ab plane": 0.42, "along c": 0.35}, "electron_density_of_states_mass_mₑ": 0.38, "effective_density_of_conduction_states_at_300_K_per_cm3": 5.8e+18, "conduction_bottom_at": "Γ", "distance_to_the_next_conduction_band_eV": 3.33, "hole_mass_mₑ": 2.1, "hole_masses_by_direction_mₑ": {"in the ab plane": 2.4, "along c": 1.7}, "hole_density_of_states_mass_mₑ": 8.8, "effective_density_of_valence_states_at_300_K_per_cm3": 6.5e+20, "valence_top_at": "zone-boundary point k = (0, 0.5, 1)", "distance_to_the_next_valence_band_eV": 0.0}, "structure": {"cell": {"a": 7.192, "c": 19.102}, "sites": [["Na", "3a", 0, 0, 0], ["Na", "3a", 0, 0, 0.4966], ["Hg", "3a", 0, 0, 0.1996], ["Cd", "3a", 0, 0, 0.6968], ["Br", "9b", 0.0356, 0.6907, 0.7675], ["Br", "9b", 0.0369, 0.353, 0.268]], "relaxed_in": "r²SCAN+rVV10", "starting_structure": "a calculated one from the Alexandria database"}, "ground_state": {"method": "r²SCAN+rVV10", "program": "dft", "energy_above_hull_meV_per_atom": 45, "magnetic_order": "none"}, "run_times": {"this_property": ["r²SCAN+rVV10 single point with band energies, 3 runs (10 atoms, 50 k-points): from 10 s (bands at 1 k-point) to 21 s (bands at 40 k-points) on 4 vCPUs (Intel Xeon), summing to 47 s.", "r²SCAN+rVV10 single point with band energies, 4 runs (10 atoms, 50 k-points): from 18 s (bands at 265 k-points) to 43 s (bands at 320 k-points) on 16 vCPUs (Intel Xeon), summing to 1.8 min.", "BoltzTraP2, band interpolation and Boltzmann transport (10 atoms, 8 bands, 584 irreducible k-points): 22 s on 4 vCPUs (AMD EPYC).", "Together these used 33 vCPU-minutes."]}}